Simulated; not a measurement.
{"formula": "C26H34N4O10", "space_group": "P-1", "property": "effective masses", "method": {"name": "r²SCAN+rVV10 without spin–orbit coupling or phonons, as the bare bands' conductivity masses, averaged over each edge's carriers at 300 K", "program": "The DFT code and BoltzTraP2 26.3.1"}, "notes": ["A carrier's mass is the harmonic mean over directions.", "The distance to the next band is the least at one k-point, among the states within 0.1 eV of the edge.", "A density-of-states mass gives the effective density of states at 300 K, and can lie under the conductivity mass where a band isn't parabolic.", "Values are capped at 50 mₑ. A heavier mass is only rough, and the interpolation's noise can make it far too light.", "Coordinates of k are in the reciprocal axes of the conventional cell.", "The remaining notes are on the crystal's structure and ground state.", "In a crystal of molecules, the gap in r²SCAN+rVV10 was typically 35 to 45% narrower than by G₀W₀ in our tests."], "caution": "The crystal's structure or ground state is in some doubt; see the notes after the results.", "structure": {"cell": {"a": 6.709, "b": 9.042, "c": 11.317, "alpha": 76.5, "beta": 75.52, "gamma": 85.07}, "sites": [["C", "2i", 0.1023, 0.3636, 0.4799], ["C", "2i", 0.1076, 0.617, 0.5153], ["C", "2i", 0.1266, 0.7798, 0.0867], ["C", "2i", 0.1512, 0.6315, 0.1526], ["C", "2i", 0.1645, 0.8107, 0.9569], ["C", "2i", 0.208, 0.4802, 0.4952], ["C", "2i", 0.2157, 0.5148, 0.0897], ["C", "2i", 0.2277, 0.6949, 0.893], ["C", "2i", 0.2283, 0.7423, 0.527], ["C", "2i", 0.255, 0.546, 0.9588], ["C", "2i", 0.3197, 0.4246, 0.8923], ["C", "2i", 0.406, 0.1962, 0.8522], ["C", "2i", 0.4126, 0.2964, 0.7412], ["H", "2i", 0.0006, 0.9319, 0.3809], ["H", "2i", 0.0766, 0.8686, 0.1383], ["H", "2i", 0.12, 0.6071, 0.2539], ["H", "2i", 0.1995, 1.0102, 0.6663], ["H", "2i", 0.1826, 0.2584, 0.4631], ["H", "2i", 0.1429, 0.925, 0.9042], ["H", "2i", 0.1482, 0.0834, 0.2247], ["H", "2i", 0.2335, 0.3997, 0.1423], ["H", "2i", 0.2542, 0.7208, 0.792], ["H", "2i", 0.3716, 0.4649, 0.4887], ["H", "2i", 0.3245, 0.2281, 0.0397], ["H", "2i", 0.3561, 0.5372, 0.7007], ["H", "2i", 0.369, 0.1115, 0.2403], ["H", "2i", 0.4025, -0.0087, 0.4138], ["H", "2i", 0.4406, 0.0758, 0.8723], ["H", "2i", 0.4464, 0.2784, 0.6475], ["H", "2i", 0.5363, 0.1376, 0.3871], ["O", "2i", 0.0539, 0.0357, 0.694], ["O", "2i", 0.1848, 0.8767, 0.4787], ["O", "2i", 0.2779, 0.1358, 0.1821], ["O", "2i", 0.3742, 0.7038, 0.5826], ["O", "2i", 0.5148, 0.0508, 0.3529], ["N", "2i", 0.3484, 0.2776, 0.9438], ["N", "2i", 0.36, 0.4372, 0.7677]], "relaxed_in": "r²SCAN+rVV10", "starting_structure": "a measured one from the Crystallography Open Database"}, "values": {"electron_mass_mₑ": 18, "electron_masses_by_direction_mₑ": {"at 4° from c": 10, "at 5° from the normal to the bc plane": 16, "at 2° from the normal to the ac plane": "over 50"}, "electron_density_of_states_mass_mₑ": 13, "effective_density_of_conduction_states_at_300_K_per_cm3": 1.2e+21, "conduction_bottom_at": "near k = (−0.18, 0.16, 0.31)", "distance_to_the_next_conduction_band_eV": 0.01, "hole_mass_mₑ": "over 50", "hole_masses_by_direction_mₑ": {"along b": 19, "at 6° from a": "over 50", "at 3° from the normal to the ab plane": "over 50"}, "hole_density_of_states_mass_mₑ": 15, "effective_density_of_valence_states_at_300_K_per_cm3": 1.5e+21, "valence_top_at": "zone-boundary point k = (0.5, 0.5, 0.5)", "distance_to_the_next_valence_band_eV": 0.23}, "ground_state": {"method": "r²SCAN+rVV10", "program": "dft", "energy_above_hull_meV_per_atom": 130, "magnetic_order": "none"}, "notes_on_the_results": {"notes": ["Electrons, whose edge lies at a point near k = (−0.18, 0.16, 0.31): 10.4 mₑ at 4° from c, 16.1 at 5° from the normal to the bc plane and 86 at 2° from the normal to the ac plane, with a harmonic mean of 17.7. Their density-of-states mass, with all bands and valleys, is 13.2 mₑ. At the edge's own wavevector, the next band lies 0.18 eV higher. Among the states within 0.1 eV of the edge, that vertical distance falls to about 0.01 eV.", "Holes, whose edge lies at the zone-boundary point k = (0.5, 0.5, 0.5): 18.9 mₑ along b, 240 at 6° from a and 440 at 3° from the normal to the ab plane, with a harmonic mean of 50. Their density-of-states mass, with all bands and valleys, is 15.4 mₑ. At the edge's own wavevector, the next band lies 0.34 eV lower. Among the states within 0.1 eV of the edge, that vertical distance falls to about 0.23 eV.", "The remaining notes are on the crystal's structure and ground state.", "Its volume ends 9% smaller and its cell's a ends 7% shorter than in the measured structure from which it began. The calculation leaves out thermal and zero-point expansion."], "on_the_method": {"known_error": "We have no test on crystals of molecules or on bands as narrow as its electrons' and holes', whose masses depend strongly on the functional, and whose real carriers often hop as small polarons."}}, "run_times": {"this_property": ["r²SCAN+rVV10 single point with band energies, 6 runs (74 atoms, 18 k-points): from 13 s (bands at 2 k-points) to 65 s (bands at 295 k-points) on 16 vCPUs, summing to 3.7 min.", "BoltzTraP2, band interpolation and Boltzmann transport (74 atoms, 5 bands, 395 irreducible k-points): 4 s on 4 vCPUs (Intel Xeon).", "Together these used 60 vCPU-minutes."]}}